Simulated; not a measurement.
{"formula": "V4SiC2", "space_group": "Cmcm", "property": "electric field gradients and quadrupole couplings", "method": {"name": "r²SCAN", "program": "dft", "known_error": "In our tests on 74 crystals, 83 quadrupole couplings of various elements lay typically 10% from the measured ones, and within 25% four times in five, though small ones can be far off."}, "notes": ["The gradients are for atoms at rest. Vzz is the tensor's principal value of largest size. A coupling is the size of eQVzz/h, for the isotope's tabulated quadrupole moment Q (Stone, IAEA, INDC(NDS)-0833, 2021). A site's number counts its element's sites in the structure's order."], "caution": "Some of these results are doubtful; see the notes after them.", "structure": {"cell": {"a": 3.036, "b": 9.735, "c": 10.282}, "sites": [["V", "4a", 0, 0, 0], ["V", "4c", 0, 0.4183, 0.25], ["V", "8f", 0, 0.2633, 0.6079], ["Si", "4c", 0, 0.108, 0.25], ["C", "8f", 0, 0.3642, 0.0609]], "relaxed_in": "r²SCAN", "starting_structure": "a calculated one from the Alexandria database"}, "values": {"sites": {"V1": {"Vzz_1e21_V_per_m2": 5.2, "asymmetry": 0.42, "Vzz_axis": "at 86° to its shortest bond (to C)", "isotope": "51V", "quadrupole_coupling_size_MHz": 6.53, "highest_NQR_line_MHz": 1.37}, "V2": {"Vzz_1e21_V_per_m2": -4.7, "asymmetry": 0.99, "isotope": "51V", "quadrupole_coupling_size_MHz": 5.91, "highest_NQR_line_MHz": 1.13}, "V3": {"Vzz_1e21_V_per_m2": -3.69, "asymmetry": 0.59, "Vzz_axis": "at 13° to its shortest bond (to C)", "isotope": "51V", "quadrupole_coupling_size_MHz": 4.64, "highest_NQR_line_MHz": 0.957}, "Si": {"Vzz_1e21_V_per_m2": -0.75, "asymmetry": 0.29}, "C": {"Vzz_1e21_V_per_m2": -0.74, "asymmetry": 0.29}}}, "ground_state": {"method": "r²SCAN", "program": "dft", "energy_above_hull_meV_per_atom": 54, "magnetic_order": "none"}, "notes_on_the_results": {"notes": ["By Löwdin's projections, V1's d orbitals hold 3.86 electrons, and dxy + dx²−y² − (dxz + dyz)/2 − dz² is −0.12, with z along the axis of Vzz; V2's d orbitals hold 3.98 electrons, and dxy + dx²−y² − (dxz + dyz)/2 − dz² is +0.14, with z along the axis of Vzz; V3's d orbitals hold 3.97 electrons, and dxy + dx²−y² − (dxz + dyz)/2 − dz² is −0.11, with z along the axis of Vzz. These counts move charge from anions to cations, so they compare only between sites with like neighbours, and to about 0.03 electron. A positive imbalance makes Vzz more positive, but uneven p orbitals, which aren't counted, often outweigh it.", "At Si and C, a coarser mesh of k-points may change the gradient by up to a quarter, or by 0.04 × 10²¹ V/m² where it is small.", "Where the asymmetry is near 1, Vzz's sign and axis say little."]}, "run_times": {"this_property": ["r²SCAN single point with electric field gradients, 2 runs (14 atoms): 7 s (640 k-points) and 9 s (1,176 k-points) on 16 vCPUs (AMD EPYC).", "r²SCAN single point (14 atoms, 640 k-points): 11 s on 16 vCPUs (AMD EPYC).", "Together these used 7.2 vCPU-minutes."]}}